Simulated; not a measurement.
{"title": "Infrared bands before and after a step. Dissociative adsorption, on bare β-Si₃N₄(0001): HfCl₄ dissociates at its bond to Cl", "sort": "dissociative adsorption", "process": "Steps of this sort occur in chemical vapour and atomic layer deposition. These molecules and this surface are one of many combinations that were calculated for comparison, and need not be a working process.", "equation": "HfCl₄ → HfCl₃* + Cl*", "notation": "A star marks what is bound to the surface.", "surface": "bare β-Si₃N₄(0001)", "molecules": ["HfCl₄, hafnium tetrachloride"], "series": [{"series": "on several surfaces: HfCl₄ dissociates at its bond to Cl", "what_changes": "the surface", "here": "bare β-Si₃N₄(0001)"}, {"series": "on bare β-Si₃N₄(0001): MCl₄ dissociates at its bond to Cl", "what_changes": "the central atom M", "here": "Hf"}, {"series": "on bare β-Si₃N₄(0001): HfL₄ dissociates at its bond to L", "what_changes": "the ligand L", "here": "Cl"}, {"series": "on bare β-Si₃N₄(0001): HfCl₄ loses one Cl after another, the first as it arrives from the gas", "what_changes": "the number of ligands already lost", "here": 0}], "method": {"structures": "The slab was cut from the bulk crystal, with five atomic planes. Its lowest layers are held at the bulk's places, and their cut bonds are capped with H. Its top was annealed with the learned potential PET-MAD-S 1.6, and r²SCAN+rVV10 then chose among several forms. The cell has r²SCAN+rVV10's own lattice constants. This is the cleaved face, whose threefold Si and twofold N atoms have states in the gap. The crystal's own narrow channels run straight through the slab, to its held back. A learned potential (or in a few steps a rule) proposed the step's product, and r²SCAN+rVV10 in our DFT code relaxed it and the surface before the step. Lower forms may exist. The periodic cell is 13.16 by 13.16 Å at 120°, with about 10 Å of vacuum along z. For this record each method relaxed all but the 60 held atoms again, in that same cell, by our quasi-Newton optimiser on VASP's forces, to 0.015 eV/Å unless a doubt says otherwise.", "dft": "Plane-wave PAW DFT in VASP 6.6.1, with a cutoff of 520 eV, the Γ point alone, Gaussian smearing of 0.01 eV, a dipole correction, and no spin unless a note says so. A value is r²SCAN+rVV10's unless it names another method.", "vibrations": "Each method's force constants are from central differences of its forces, at ±0.03 Å, or ±0.015 Å for an H on C, N, O, F or another H. Only the atoms whose positions are listed move: the added and the reacting groups, some other groups whose bond to H the step stretches, shortens or turns, and some of the atoms that hold them. The others are held in place, and atoms that a translation of the slab relates share their constants.", "bands": "A band gathers nearby modes with one assignment, and gives their summed intensity and their mean wavenumber, weighted by the intensities of r²SCAN+rVV10's modes. Another method's modes, and those with every moving H replaced by D, are matched by overlap, and left out where that is poor. Modes under 300 cm⁻¹ aren't given, nor the slab's own, nor most that are dark because like groups move out of phase. A band's coupling is the kinetic energy that the held neighbours would have as free masses, as a share of its own. It's stated from 4%, where the band is less sure, and the band is left out from 8%, or from 30% for a ligand's own motion. Some that are given still lie among the slab's own phonons, and would mix with them.", "assignments": "Our code makes the assignments, by each bond's share of the potential energy and the bends' kinetic energies. Shares are rough for bends, and for bonds in a ring or a bridge, so a name with a share under half is unsure too. “On” lists a group's bonded neighbours, and a dash says nothing of a bond's order. Symmetric and antisymmetric compare a bridge's bonds to like atoms, and otherwise the like bonds of the atom that is named first. A skeletal bend changes the directions of the named atom's bonds to heavy atoms. Its share is scaled down above 1100 cm⁻¹, where such motion is mostly recoil. A force constant is the Cartesian one between the bond's two atoms, along the bond, and not a valence one.", "intensities": "An intensity is the usual double-harmonic one, per mole of cells, for only the named directions of the field. The normal one is from the slope of the whole cell's dipole, so it includes the slab's screening, and is that for a field in the vacuum. The in-plane one sums both directions, from PBEsol's Born charges by perturbation theory, with no dipole correction. These are rough on so few k-points, and what their sum misses zero by is taken off the slab's own heavy atoms. "}, "known_errors": ["Against 27 measured bands of groups on oxides and nitrides, mostly as powders or films, r²SCAN+rVV10's wavenumbers (with anharmonicity for stretches of H, and otherwise harmonic) are a median 1.5% off, or 27 cm⁻¹, with 11 too high. 25 are within 6%, and the worst is 9% off. Of 24 differences of 20 cm⁻¹ or more between like bands, 19 have the right sign, and their median error is 60%. 2 more measured bands couldn't be matched with a calculated one. 1 hadn't finished, and couldn't turn the verdict. That missed our marks, which were a median of 2.5%, nine in ten within 6%, four signs in five, and differences to 50%.", "Intensities weren't checked on surfaces. In 21 measured bands of 8 small gases, r²SCAN+rVV10's are a median 18% off, and lie between 0.7 and 1.6 times the measured ones, which are themselves unsure by 10 to 20%.", "On 10 structures, letting one more shell of atoms move moved the bands above 1200 cm⁻¹ by a median of under 0.1% (at most 0.9%), and moved or split the lower ones by a median 0.7% (at most 7.4%). The former's intensities of over 10 km/mol changed by a median of under 1% (at most 87%).", "On 10 structures, a cutoff of 800 eV with finer grids (or on a metal a finer k-mesh and semicore shells) moved the bands above 1200 cm⁻¹ by a median 0.4% (at most 0.9%), and moved or split the lower ones by a median 0.2% (at most 2.1%). The former's intensities of over 10 km/mol changed by a median 3% (at most 25%).", "Wavenumbers are unscaled, and are for this one structure at rest, with its periodic images moving in phase. Overtones, Fermi resonances, line widths, temperature, other conformers and sites, and coupling to groups that are held are all left out."], "after_the_step": {"moving_atoms": "HfSi₇N₃Cl₄", "modes_given": "4 of 45", "bands": [{"assignment": "antisymmetric Si–N stretch of N on Hf and two Si", "at": "N99 N101 N103", "share_percent": 70, "modes": 3, "harmonic_per_cm": {"r²SCAN+rVV10": 969, "rev-vdW-DF2": 932, "PBEsol": 939, "HSE06-D3(BJ)": 985}, "range_per_cm": [952, 974], "by_field_per_cm": {"normal": 954, "in_plane": 969}, "normal_intensity_km_per_mol": {"r²SCAN+rVV10": 53, "rev-vdW-DF2": 48, "PBEsol": 50, "HSE06-D3(BJ)": 61}, "in_plane_intensity_km_per_mol": {"PBEsol": 2700}, "bond_Å": {"r²SCAN+rVV10": 1.72, "rev-vdW-DF2": 1.732, "PBEsol": 1.73, "HSE06-D3(BJ)": 1.716}, "force_constant_eV_per_Å2": 17.4}, {"assignment": "symmetric Si–N stretch of N on Hf and two Si", "at": "N99 N101 N103", "share_percent": 39, "mixed_with": "skeletal bend at Si on Cl, Hf and three N (18%)", "coupling_percent": 6, "modes": 1, "harmonic_per_cm": {"r²SCAN+rVV10": 814, "rev-vdW-DF2": 793, "PBEsol": 797, "HSE06-D3(BJ)": 828}, "normal_intensity_km_per_mol": {"r²SCAN+rVV10": 130, "rev-vdW-DF2": 110, "PBEsol": 110, "HSE06-D3(BJ)": 130}, "in_plane_intensity_km_per_mol": {"PBEsol": 10}, "bond_Å": {"r²SCAN+rVV10": 1.726, "rev-vdW-DF2": 1.738, "PBEsol": 1.736, "HSE06-D3(BJ)": 1.723}, "force_constant_eV_per_Å2": 16.5}], "strongest_left_out_for_their_coupling": ["symmetric Si–N stretch of N on Hf and two Si", "skeletal bend at Si on four N", "Si–Cl stretch of Cl on Hf and Si", "skeletal bend at Hf on three Cl, three N and three Si", "skeletal bend at Si on Cl, Hf and three N"], "agreement": "rev-vdW-DF2's wavenumbers lie a mean 3.2% below r²SCAN+rVV10's, and it agrees on the order of 1 of 1 pair of bands 20 to 200 cm⁻¹ apart. PBEsol's wavenumbers lie a mean 2.6% below r²SCAN+rVV10's, and it agrees on the order of 1 of 1 pair of bands 20 to 200 cm⁻¹ apart. HSE06-D3(BJ)'s wavenumbers lie a mean 1.7% above r²SCAN+rVV10's, and it agrees on the order of 1 of 1 pair of bands 20 to 200 cm⁻¹ apart.", "positions_Å": "Si65 5.11 9.21 10.32; Si67 9.21 11.20 10.33; Si72 5.42 13.75 10.33; Si85 8.14 13.64 11.70; Si86 1.34 9.75 11.82; Si89 3.78 11.60 11.69; Si93 7.78 8.89 11.70; N99 6.48 13.30 11.65; N101 4.96 10.36 11.63; N103 8.28 10.52 11.65; Hf124 6.55 11.38 12.50; Cl125 6.78 8.98 13.61; Cl126 2.15 8.96 13.54; Cl127 8.54 12.75 13.63; Cl128 4.40 12.38 13.63"}, "notes": ["No bands were calculated before the step, where the reacting site has only bare atoms."], "run_times": ["r²SCAN+rVV10 relaxation in VASP, after a rough warm-up in PBEsol (128 atoms): 905 s on 32 vCPUs (Intel Xeon).", "r²SCAN+rVV10 force constants and dipole derivatives by finite differences in VASP, after a rough warm-up in PBEsol, 4 runs (128 atoms): 3,456 to 5,300 s each on 32 vCPUs (AMD EPYC, Intel Xeon).", "rev-vdW-DF2 relaxation in VASP, after a rough warm-up in PBEsol (128 atoms): 1,000 s on 16 vCPUs (AMD EPYC).", "rev-vdW-DF2 force constants and dipole derivatives by finite differences in VASP, after a rough warm-up in PBEsol, 2 runs (128 atoms): 6,140 to 7,516 s each on 16 vCPUs (AMD EPYC).", "PBEsol relaxation in VASP, after a rough warm-up in PBEsol (128 atoms): 572 s on 16 vCPUs (AMD EPYC).", "PBEsol force constants and dipole derivatives by finite differences in VASP, after a rough warm-up in PBEsol, 2 runs (128 atoms): 3,015 to 4,327 s each on 16 vCPUs (AMD EPYC).", "PBEsol Born charges by perturbation theory in VASP, after a rough warm-up in PBEsol (128 atoms): 1,670 s on 16 vCPUs (AMD EPYC).", "HSE06-D3(BJ) relaxation in VASP, after a rough warm-up in PBEsol (128 atoms): 5,224 s on 32 vCPUs (AMD EPYC).", "HSE06-D3(BJ) force constants and dipole derivatives by finite differences in VASP, after a rough warm-up in PBEsol, 8 runs (128 atoms): 5,080 to 19,720 s each on 32 vCPUs (AMD EPYC, Intel Xeon)."]}